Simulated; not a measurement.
{"formula": "InNb2O6", "space_group": "C2/m", "property": "surface energy and work function", "of": {"face": "(2 0 1)", "termination": "O, with O at 0.93 Å and InNb2O2 at 1.77 Å beneath it as cut"}, "method": {"name": "r²SCAN on a slab", "program": "dft", "known_error": "In our r²SCAN tests, work functions were 0.2 eV too low on average and up to 0.7 (37 faces of 16 crystals), and five elements' mean surface energies within 21% of measurement; compounds' are untested."}, "notes": ["The surface stress is rough: in our test on one face of a metal, it went from 0.8 to 1.9 N/m with the mesh and the thickness.", "The cut isn't flat, but goes round some atoms.", "The cut breaks 10.1 In–O (2.37 Å) and 5.1 Nb–O (2.26 Å) bonds per nm², for the two new faces together.", "The slab is bare and stoichiometric. A learned potential (PET-OMat) chose its cut and starting positions, from which r²SCAN relaxed it, with its middle held. A reconstruction may have been missed, and no other thickness was tried."], "caution": "Some of these results are doubtful; see the notes after them.", "structure": {"cell": {"a": 10.023, "b": 3.811, "c": 7.116, "beta": 116.42}, "sites": [["In", "2a", 0, 0, 0], ["Nb", "4i", 0.179, 0, 0.6278], ["O", "4i", 0.0182, 0, 0.6926], ["O", "4i", 0.2962, 0, 0.4269], ["O", "4i", 0.3436, 0, 0.8873]], "relaxed_in": "r²SCAN", "starting_structure": "a calculated one from the Alexandria database", "slab": {"atoms": 36, "thickness_A": 12.3, "surface_cell": {"a": 3.81, "b": 10.54, "gamma": 79.6}}}, "values": {"surface_energy_J_per_m2": 0.3, "work_function_eV": null, "tensile_surface_stress_averaged_over_directions_N_per_m": 1.6, "outer_atoms_move_out_from_slab_middle_A": {"O": -0.06}}, "ground_state": {"method": "r²SCAN", "program": "dft", "energy_above_hull_meV_per_atom": 109, "magnetic_order": "none"}, "notes_on_the_results": {"notes": ["The crystal has next to no gap, but the slab has one of 0.51 eV, and its Fermi level is taken at the middle of that. So its levels are unreliable, and aren't given as values.", "By its gap, even the slab's middle seems to have lost the crystal's carriers. So the surface energy and stress may depend on the slab's thickness, and needn't be a thick crystal's.", "The atoms of so soft a crystal can stay where the learned potential left them, with forces under the limit, so the outer atoms' moves are unsure."]}, "run_times": {"this_property": ["The learned potential PET-OMat, first guess at the structure, which DFT may not use (9 atoms): 11 s on 4 vCPUs (Intel Xeon).", "The learned potential PET-OMat, screening and relaxations of candidate slabs, 4 runs (at most 112 atoms): from 82 s (1 face) to 5.2 min (13 faces) on 16 vCPUs (AMD EPYC), summing to 10 min.", "r²SCAN relaxation in a fixed cell, 3 runs (cell with vacuum): from 54 s (27 atoms, 40 k-points, 9 steps) to 88 s (45 atoms, 30 k-points, 10 steps) on 16 vCPUs, summing to 3.7 min.", "r²SCAN single point, 6 runs: from 29 s (9 atoms, 1,980 k-points) to 90 s (45 atoms, 60 k-points, cell with vacuum) on 16 vCPUs, summing to 5.0 min.", "r²SCAN single point with band energies (36 atoms, 90 k-points, bands at 24 k-points, cell with vacuum): 98 s on 16 vCPUs (Intel Xeon).", "Together these used 5.5 vCPU-hours.", "These runs were for 3 cuts of its faces together."]}}